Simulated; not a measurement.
{"formula": "KMnCl3", "space_group": "Pnma", "property": "Bader charges", "method": {"name": "r²SCAN+U (U = 1.7 eV on Mn), with Bader's analysis of the density", "program": "our DFT code", "known_error": "In our tests on over 100 crystals, our DFT code's and VASP's mean charges of an element differed by 0.01 e in the median, and by about 0.3 e at most, in perchlorates, where our DFT code's match a calculation with all the electrons."}, "notes": ["A Bader charge is not an oxidation state: in a salt it's usually smaller, and in an alloy it also counts how the atoms share the space.", "Our own script averages the atoms' charges, and gives any maximum of the density on a bond between two like atoms of a non-metal or metalloid to those atoms.", "The remaining notes are on the crystal's structure and ground state.", "In our tests on five chlorides and bromides, the gap in r²SCAN with a U was up to 1.5 eV too narrow.", "r²SCAN+U can choose the wrong magnetic order, or give one to a crystal that really has none."], "caution": "The crystal's structure or ground state is in some doubt; see the notes after the results.", "structure": {"cell": {"a": 7.136, "b": 9.994, "c": 6.98}, "sites": [["K", "4c", 0.0546, 0.25, 0.4852], ["Mn", "4a", 0, 0, 0], ["Cl", "4c", 0.4917, 0.25, 0.5687], ["Cl", "8d", 0.2068, 0.5349, 0.7055]], "relaxed_in": "r²SCAN+U (U = 1.7 eV on Mn)", "starting_structure": "a calculated one from the Materials Project"}, "values": {"mean_charges_e": {"K": 0.88, "Mn": 1.47, "Cl": -0.78}, "mean_basin_volumes_Å3": {"K": 21.1, "Mn": 11.4, "Cl": 30.6}}, "ground_state": {"method": "r²SCAN+U", "program": "our DFT code", "energy_above_hull_meV_per_atom": 5, "magnetic_order": "antiferromagnetic"}, "notes_on_the_results": {"notes": ["The remaining notes are on the crystal's structure and ground state.", "The crystal lies 5 meV per atom above another structure of this formula, one from the Materials Project in space group Pnma too but with its atoms arranged differently."]}, "run_times": {"this_property": ["Our DFT code, r²SCAN+U single point with Bader charges (20 atoms, 72 k-points, spin-polarised): 50 s on 16 vCPUs (AMD EPYC)."]}}